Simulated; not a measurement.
{"formula": "Ca2YAgSe4", "space_group": "P2/m", "property": "band gap", "method": {"name": "HSE06, without phonons or spin–orbit coupling, but for the values that name the coupling", "program": "dft", "known_error": "In our tests on 80 compounds of Cu or Ag, HSE06 missed the measured gap by 0.35 eV on average, and was usually too narrow."}, "notes": ["HSE06's band edges were sought on its k-mesh, at points where the ground state's bands lie at or near their edges, and where its own levels pointed to a narrower gap. So a place that symmetry doesn't fix is usually taken from those bands, and is only rough.", "Coordinates of k are in the reciprocal axes of the conventional cell."], "values": {"band_gap_eV": 1.61, "gap_type": "indirect", "valence_top_at": "zone-boundary point k = (0, 0, 0.5)", "conduction_bottom_at": "Γ", "least_direct_gap_eV": 2.1, "least_direct_gap_at": "near k = (0.07, 0, −0.2)", "band_gap_with_spin_orbit_eV": 1.59}, "structure": {"cell": {"a": 7.12, "b": 4.143, "c": 7.123, "beta": 109.55}, "sites": [["Ag", "1a", 0, 0, 0], ["Ca", "1e", 0.5, 0.5, 0], ["Ca", "1g", 0.5, 0, 0.5], ["Y", "1f", 0, 0.5, 0.5], ["Se", "2m", 0.2449, 0, 0.7426], ["Se", "2n", 0.243, 0.5, 0.2522]], "relaxed_in": "r²SCAN+rVV10", "starting_structure": "a calculated one from the Alexandria database"}, "ground_state": {"method": "r²SCAN+rVV10", "program": "dft", "energy_above_hull_meV_per_atom": 49, "band_gap_eV": 1.05, "magnetic_order": "none"}, "notes_on_the_results": {"notes": ["The gap with spin–orbit coupling is HSE06's, less the 0.02 eV that the coupling takes from the gap in r²SCAN on this structure."]}, "run_times": {"this_property": ["HSE06 single point with band energies (8 atoms, 80 k-points, bands at 5 k-points): 22 s on 16 vCPUs (AMD EPYC).", "r²SCAN single point, 2 runs (8 atoms): 9 s (54 k-points) and 14 s (210 k-points) on 4 vCPUs.", "r²SCAN single point with band energies, 4 runs (8 atoms, 54 k-points): from 9 s (bands at 11 k-points) to 23 s (bands at 114 k-points) on 4 vCPUs, summing to 57 s.", "r²SCAN+SOC single point with band energies (8 atoms, 54 k-points, with a search for the band edges over many further k-points): 12 s on 16 vCPUs (AMD EPYC).", "Together these used 14 vCPU-minutes.", "Of these, the runs added for a study of the band edges with spin–orbit coupling (methods run: r²SCAN, r²SCAN+SOC) used 8.5 vCPU-minutes.", "A calculation may also rest on runs that weren't added for it."]}}